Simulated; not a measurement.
{"formula": "GaSnIrS2", "space_group": "Cm", "property": "elastic stiffness", "method": {"name": "r²SCAN, from the stresses under strains of about 1% with the atoms relaxed, at 0 K", "program": "dft", "known_error": "In our tests of r²SCAN on semiconductors and insulators without moments, the bulk modulus was typically 6% from the measured one (167 crystals), and the shear modulus 4%, mostly too high (57)."}, "notes": ["The constants are the independent ones, in Voigt's notation, with x along a and y in the plane of a and b.", "The first three moduli are a polycrystal's, as Hill's means of Reuss's and Voigt's bounds, and they give the sound speeds and the Debye temperature. The hydrostatic bulk modulus is a single crystal's, in the limit of zero pressure. The minimum conductivity is Cahill's estimate of what vibrations alone would carry in the same solid fully disordered, at high temperature, and isn't the crystal's.", "An elastically stable crystal can still have unstable vibrations.", "The values leave out spin–orbit coupling."], "structure": {"cell": {"a": 10.535, "b": 3.922, "c": 5.101, "beta": 108.94}, "sites": [["Ga", "2a", 0, 0, 0], ["Sn", "2a", 0.3421, 0, 0.4406], ["Ir", "2a", 0.7737, 0, 0.6862], ["S", "2a", 0.2074, 0, 0.926], ["S", "2a", 0.5556, 0, 0.3176]], "relaxed_in": "r²SCAN", "starting_structure": "a calculated one from the Alexandria database"}, "values": {"bulk_modulus_GPa": 103, "shear_modulus_GPa": 55.9, "young_modulus_GPa": 142, "poisson_ratio": 0.27, "elastically_stable": true, "elastic_constants_GPa": {"C11": 206, "C12": 59.7, "C13": 72.5, "C22": 170, "C23": 69.2, "C33": 153, "C44": 58.7, "C55": 84.6, "C66": 49.2, "C15": 18.5, "C25": -29.3, "C35": 21.3, "C46": -14.7}, "density_g_per_cm3": 7.41, "hydrostatic_bulk_modulus_GPa": 102, "bulk_modulus_bounds_GPa": [102, 104], "shear_modulus_bounds_GPa": [51.4, 60.4], "universal_anisotropy_index": 0.89, "bulk_over_shear_modulus": 1.84, "young_moduli_along_x_y_z_GPa": [163, 115, 104], "linear_compressibilities_along_x_y_z_per_TPa": [2.57, 3.35, 3.85], "longitudinal_sound_speed_km_per_s": 4.89, "transverse_sound_speed_km_per_s": 2.75, "mean_sound_speed_km_per_s": 3.06, "debye_temperature_K": 335, "minimum_lattice_thermal_conductivity_W_per_m_K": 0.79}, "ground_state": {"method": "r²SCAN", "program": "dft", "energy_above_hull_meV_per_atom": 76, "magnetic_order": "none"}, "notes_on_the_results": {"notes": ["The remaining notes are on the crystal's structure and ground state.", "At its size, the gap in r²SCAN is typically 20 to 40% too narrow, by our tests, and can be under half the real one."]}, "run_times": {"this_property": ["r²SCAN relaxation in a fixed cell for the elastic constants, 9 runs (5 atoms, 512 k-points): from 15 s (4 steps) to 31 s (5 steps) on 16 vCPUs (AMD EPYC), summing to 3.2 min."]}}